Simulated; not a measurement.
{"formula": "Ti3PN", "space_group": "Cmcm", "property": "relaxed structure and formation energy", "method": {"name": "r²SCAN", "program": "dft", "known_error": "On compounds other than oxides and halides in our tests, it missed measured formation enthalpies by 0.06 eV per atom and volumes by 1.6% on average. Its competing phases and elements may have used one too. Put on one zero, their energies agreed within 0.13 meV per atom in nine of ten, but about one magnetic run in fifty ended in another state."}, "notes": ["A learned potential took the relaxation's first steps, and DFT finished it. No distortion of lower symmetry was looked for, except any that an order of spins or orbitals brings, so the crystal may be unstable against one.", "The hull is built from a list of measured and predicted phases of these elements, in the same method. Most of those were relaxed by a learned potential and then loosely by DFT, which in a few left the potential's cell as it was.", "In our tests the cohesive energies of 22 transition metals missed by 0.4 eV per atom on average, and a compound carries its elements' errors in proportion.", "The states at the Fermi level are averaged over about 0.1 eV.", "A label such as Ti1 counts that element's sites, in the structure's order.", "The formation energy is relative to ω-Ti (lower in r²SCAN than its usual form), black P (measured enthalpies usually start from red P or else from white P, which lies higher) and N₂ molecules.", "Our list of phases has no other structure of this formula, so none was compared."], "structure": {"cell": {"a": 3.195, "b": 10.114, "c": 7.788}, "sites": [["Ti", "4c", 0, 0.0592, 0.25], ["Ti", "8f", 0, 0.366, 0.0545], ["P", "4c", 0, 0.7441, 0.25], ["N", "4a", 0, 0, 0]], "relaxed_in": "r²SCAN", "before_relaxation": {"source": "a calculated one, made by putting other elements into a structure from the Materials Project or the Crystallography Open Database and relaxing it with the learned potential PET-OMat", "space_group": "Cmcm", "cell": {"a": 3.211, "b": 10.148, "c": 7.795}, "sites": [["Ti", "4c", 0, 0.0589, 0.25], ["Ti", "8f", 0, 0.3661, 0.0549], ["P", "4c", 0, 0.7447, 0.25], ["N", "4a", 0, 0, 0]]}}, "values": {"formation_energy_eV_per_atom": -1.547, "energy_above_hull_meV_per_atom": 0, "cohesive_energy_eV_per_atom": 5.99, "band_gap_eV": 0.0, "states_at_fermi_level_per_eV_per_atom": 0.42, "unenhanced_sommerfeld_coefficient_mJ_per_K2_per_mol_of_atoms": 0.98, "density_g_per_cm3": 4.98, "volume_Å3_per_atom": 12.58, "magnetic_order": "none", "dimensions_of_bonding": 3, "is_polar": false, "nearest_neighbours_Å": {"Ti–N": 2.04, "Ti–P": 2.46}, "neighbours": {"Ti1": "2 N at 2.04 Å (146° apart), 2 P at 2.46 Å and 12 Ti at 2.95 to 3.46 Å [1 more P at 3.19 Å]", "Ti2": "2 N at 2.14 Å (97° apart), 3 P (2 at 2.53 and 1 at 2.62 Å) and 11 Ti at 2.84 to 3.46 Å", "P": "8 Ti (2 at 2.46, 4 at 2.53 and 2 at 2.62 Å)", "N": "6 Ti (2 at 2.04 and 4 at 2.14 Å)"}, "lowest_mixture_of_other_formulas": [{"formula": "Ti6N5", "space_group": "C2/m", "share_of_atoms": 0.44, "formation_energy_eV_per_atom": -1.854, "structure_is_from": "Alexandria"}, {"formula": "Ti7P4", "space_group": "C2/m", "share_of_atoms": 0.44, "formation_energy_eV_per_atom": -1.225, "structure_is_from": "the Materials Project"}, {"formula": "Ti2P", "space_group": "Pnma", "share_of_atoms": 0.12, "formation_energy_eV_per_atom": -1.165, "structure_is_from": "OQMD"}], "energy_above_that_mixture_meV_per_atom": -53}, "notes_on_the_results": {"notes": ["Through its 2 P and 2 N, Ti1 shares edges with 6 Ti, and corners with 12 Ti (Ti–N/P–Ti 81 to 180°). Through its 3 P and 2 N, Ti2 shares edges with 9 Ti, and corners with 13 Ti (Ti–N/P–Ti 90 to 180°).", "The relaxed crystal is itself among the listed phases, one from Alexandria.", "No lower state came from starting with parallel spins."]}, "run_times": {"relaxation_and_ground_state": ["The learned potential PET-MAD, first guess at the structure, which DFT may not use (10 atoms): 16 s on 4 vCPUs (AMD EPYC).", "r²SCAN single point, 3 runs (10 atoms, spin-polarised): from 9 s to 16 s (both of those: 288 k-points, light settings) on 4 vCPUs (Intel Xeon 6975P-C), summing to 35 s.", "r²SCAN single point (10 atoms, 288 k-points, light settings): 3 s on one H100 GPU.", "r²SCAN single point (10 atoms, 800 k-points): 4 s on 16 vCPUs (AMD EPYC).", "r²SCAN relaxation (10 atoms, 288 k-points, 6 steps): 28 s on 4 vCPUs (Intel Xeon).", "r²SCAN single point with band energies (10 atoms, 384 k-points, bands at 318 k-points): 36 s on 4 vCPUs (Intel Xeon).", "Together these used 8.7 vCPU-minutes and 3 s of an H100."]}}